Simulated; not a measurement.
{"formula": "Y2Mg3Cu9", "space_group": "C222", "property": "relaxed structure and formation energy", "method": {"name": "r²SCAN", "program": "dft", "known_error": "On alloys and other crystals with few anions or none in our tests, it missed measured formation enthalpies by 0.05 eV per atom and volumes by 1.5% on average. Its competing phases and elements may have used any of our builds. Put on one zero, their energies agreed within 0.13 meV per atom in nine of ten, but about one magnetic run in fifty ended in another state."}, "notes": ["A learned potential took the relaxation's first steps, and DFT finished it. No distortion of lower symmetry was looked for, except any that an order of spins or orbitals brings, so the crystal may be unstable against one.", "The hull is built from a list of measured and predicted phases of these elements, in the same method. Most of those were relaxed by a learned potential and then loosely by DFT, which in a few left the potential's cell as it was.", "In our tests the cohesive energies of 22 transition metals missed by 0.4 eV per atom on average, and a compound carries its elements' errors in proportion.", "The states at the Fermi level are averaged over about 0.1 eV.", "A label such as Mg1 counts that element's sites, in the structure's order.", "The formation energy is relative to hcp Y (ferromagnetic in r²SCAN, unlike the real metal; the moments lower that metal by about 40 meV per Y atom), hcp Mg and fcc Cu.", "Our list of phases has no other structure of this formula, so none was compared."], "values": {"formation_energy_eV_per_atom": -0.141, "energy_above_hull_meV_per_atom": 67, "cohesive_energy_eV_per_atom": 3.6, "band_gap_eV": 0.0, "states_at_fermi_level_per_eV_per_atom": 0.47, "unenhanced_sommerfeld_coefficient_mJ_per_K2_per_mol_of_atoms": 1.11, "density_g_per_cm3": 6.26, "volume_Å3_per_atom": 15.58, "magnetic_order": "none", "dimensions_of_bonding": 3, "is_polar": false, "nearest_neighbours_Å": {"Cu–Cu": 2.43, "Mg–Cu": 2.57, "Mg–Mg": 2.57, "Y–Cu": 2.83}, "neighbours": {"Y": "12 Cu at 2.83 to 3.16 Å", "Mg1 and Mg2": "2 Mg at 2.57 Å and 8 Cu at 2.71 to 2.78 Å", "Mg3": "10 Cu (2 at 2.57, 4 at 2.69 and 4 at 2.70 Å)", "Cu1": "2 Mg at 2.57 Å and 8 Cu (4 at 2.62 and 4 at 2.70 Å)", "Cu2": "4 Cu (2 at 2.46 and 2 at 2.84 Å), 4 Mg at 2.71 Å and 3 Y (1 at 2.93 and 2 at 3.09 Å)", "Cu3": "6 Cu (2 at 2.43, 2 at 2.70 and 2 at 2.79 Å), 2 Mg at 2.70 Å and 3 Y (1 at 2.83 and 2 at 3.10 Å)", "Cu4": "5 Cu at 2.43 to 2.95 Å, 3 Mg (1 at 2.69, 1 at 2.71 and 1 at 2.78 Å) and 3 Y (1 at 2.88, 1 at 3.03 and 1 at 3.16 Å)"}, "shortest_distances_of_other_pairs_Å": {"Y–Mg": 3.49}, "lowest_mixture_of_other_formulas": [{"formula": "YMgCu4", "space_group": "F-43m", "share_of_atoms": 0.857, "formation_energy_eV_per_atom": -0.224, "structure_is_from": "the Materials Project"}, {"formula": "MgCu2", "space_group": "Fd-3m", "share_of_atoms": 0.071, "formation_energy_eV_per_atom": -0.126, "structure_is_from": "the Materials Project"}, {"formula": "Mg2Cu", "space_group": "Fddd", "share_of_atoms": 0.071, "formation_energy_eV_per_atom": -0.095, "structure_is_from": "the Materials Project"}], "energy_above_that_mixture_meV_per_atom": 67}, "structure": {"cell": {"a": 5.133, "b": 9.226, "c": 9.21}, "sites": [["Y", "4k", 0.25, 0.25, 0.7476], ["Mg", "2a", 0, 0, 0], ["Mg", "2b", 0, 0.5, 0], ["Mg", "2c", 0.5, 0, 0.5], ["Cu", "2d", 0, 0, 0.5], ["Cu", "4k", 0.25, 0.25, 0.066], ["Cu", "4k", 0.25, 0.25, 0.4403], ["Cu", "8l", 0.2646, 0.4374, 0.2559]], "relaxed_in": "r²SCAN", "before_relaxation": {"source": "a guess, made by putting other elements into a known structure and scaling its cell", "space_group": "C222", "cell": {"a": 5.093, "b": 9.287, "c": 9.308}, "sites": [["Y", "4k", 0.25, 0.25, 0.7473], ["Mg", "2a", 0, 0, 0], ["Mg", "2b", 0, 0.5, 0], ["Mg", "2c", 0.5, 0, 0.5], ["Cu", "2d", 0, 0, 0.5], ["Cu", "4k", 0.25, 0.25, 0.0546], ["Cu", "4k", 0.25, 0.25, 0.4429], ["Cu", "8l", 0.2499, 0.444, 0.2494]]}}, "notes_on_the_results": {"notes": ["No lower state came from starting with parallel spins."]}, "run_times": {"relaxation_and_ground_state": ["The learned potential PET-MAD, first guess at the structure, which DFT may not use (14 atoms): 12 s on 4 vCPUs (AMD EPYC).", "r²SCAN single point, 2 runs (14 atoms): 42 s (180 k-points, light settings) and 62 s (48 k-points, spin-polarised) on 4 vCPUs (Intel Xeon).", "r²SCAN single point, 3 runs (14 atoms): from 13 s (180 k-points, spin-polarised, light settings) to 40 s (384 k-points) on 16 vCPUs, summing to 74 s.", "r²SCAN relaxation (14 atoms, 180 k-points, 5 steps): 16 s on 16 vCPUs (AMD EPYC).", "r²SCAN single point with band energies (14 atoms, 256 k-points, bands at 208 k-points): 22 s on 16 vCPUs (AMD EPYC).", "Together these used 38 vCPU-minutes."]}}